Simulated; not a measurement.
{"formula": "Er2CuGe4O12", "space_group": "P-1", "property": "electric field gradients and quadrupole couplings", "method": {"name": "r²SCAN+U (U = 3 eV on Cu)", "program": "our DFT code", "known_error": "In our tests on 74 crystals, none a known magnet or with a U, 83 quadrupole couplings lay typically 10% from the measured ones, but small ones can be far off, and in four salts with nearly degenerate d orbitals Fe's Mössbauer splittings were mostly 1.6 to 3 times too large."}, "notes": ["The gradients are for atoms at rest. Vzz is the tensor's principal value of largest size. A coupling is the size of eQVzz/h, for the isotope's tabulated quadrupole moment Q (Stone, IAEA, INDC(NDS)-0833, 2021). A site's number counts its element's sites in the structure's order.", "The gradients are those of the magnetic state, whose order, uneven filling of the orbitals or slight distortion can give a site a gradient or an asymmetry that the structure's symmetry forbids. Where it makes a site's atoms differ, the largest is given. An NQR line leaves out the hyperfine field of that order, which would split it.", "Any hyperfine field from the 4f moments of Er is left out.", "The remaining notes are on the crystal's structure and ground state.", "Er is calculated as trivalent, with its 4f electrons held in the core, so their moment and levels are left out. Its PAW file is pslibrary's, regenerated with an added f projector that was set by agreement with VASP.", "In our tests on ten oxides and oxychlorides of divalent Cu, the gap in r²SCAN with a U missed measured ones by 0.4 eV on average, and was from 1.0 too narrow to 0.4 too wide.", "r²SCAN+U can choose the wrong magnetic order, or give one to a crystal that really has none."], "caution": "The crystal's structure or ground state is in some doubt; see the notes after the results.", "values": {"sites": {"Er": {"Vzz_1e21_V_per_m2": null}, "Cu": {"Vzz_1e21_V_per_m2": -15.2, "asymmetry": 0.01, "Vzz_axis": "at 88° to its shortest bond (to O)", "isotope": "63Cu", "quadrupole_coupling_size_MHz": 81.1, "highest_NQR_line_MHz": 40.6}, "Ge1": {"Vzz_1e21_V_per_m2": 9.1, "asymmetry": 0.77, "isotope": "73Ge", "quadrupole_coupling_size_MHz": 43.1, "highest_NQR_line_MHz": 6.83}, "Ge2": {"Vzz_1e21_V_per_m2": -7.11, "asymmetry": 0.4, "isotope": "73Ge", "quadrupole_coupling_size_MHz": 33.7, "highest_NQR_line_MHz": 5.54}, "O1": {"Vzz_1e21_V_per_m2": 8.99, "asymmetry": 0.17, "isotope": "17O", "quadrupole_coupling_size_MHz": 5.56, "highest_NQR_line_MHz": 1.66}, "O2": {"Vzz_1e21_V_per_m2": 9.87, "asymmetry": 0.27, "isotope": "17O", "quadrupole_coupling_size_MHz": 6.11, "highest_NQR_line_MHz": 1.81}, "O3": {"Vzz_1e21_V_per_m2": 10.6, "asymmetry": 0.48, "isotope": "17O", "quadrupole_coupling_size_MHz": 6.54, "highest_NQR_line_MHz": 1.88}, "O4": {"Vzz_1e21_V_per_m2": 10.4, "asymmetry": 0.38, "isotope": "17O", "quadrupole_coupling_size_MHz": 6.41, "highest_NQR_line_MHz": 1.87}, "O5": {"Vzz_1e21_V_per_m2": 10.9, "asymmetry": 0.65, "isotope": "17O", "quadrupole_coupling_size_MHz": 6.75, "highest_NQR_line_MHz": 1.89}, "O6": {"Vzz_1e21_V_per_m2": 10.7, "asymmetry": 0.67, "isotope": "17O", "quadrupole_coupling_size_MHz": 6.62, "highest_NQR_line_MHz": 1.85}}}, "structure": {"cell": {"a": 4.924, "b": 7.135, "c": 7.848, "alpha": 66.56, "beta": 87.38, "gamma": 77.67}, "sites": [["Er", "2i", 0.0465, 0.7687, 0.4533], ["Cu", "1a", 0, 0, 0], ["Ge", "2i", 0.4199, 0.3811, 0.793], ["Ge", "2i", 0.4614, 0.164, 0.2245], ["O", "2i", 0.2174, 0.4236, 0.6018], ["O", "2i", 0.2259, 0.065, 0.3904], ["O", "2i", 0.2479, 0.0109, 0.7955], ["O", "2i", 0.2527, 0.7733, 0.1949], ["O", "2i", 0.2671, 0.2998, 0.01], ["O", "2i", 0.4089, 0.6565, 0.7138]], "relaxed_in": "r²SCAN+U (U = 3 eV on Cu)", "starting_structure": "a measured one from the Crystallography Open Database"}, "ground_state": {"method": "r²SCAN+U", "program": "our DFT code", "energy_above_hull_meV_per_atom": 23, "magnetic_order_without_4f_moments": "ferromagnetic", "kind_of_order_is_decided_in_this_method": false}, "notes_on_the_results": {"notes": ["In 10²¹ V/m², Vzz comes out as −16.9 (asymmetry 0.70) at Er. That isn't given as a value, since the 4f electrons are frozen as a round shell, which leaves out their own gradient.", "By Löwdin's projections, Cu's d orbitals hold 9.23 electrons, and dxy + dx²−y² − (dxz + dyz)/2 − dz² is −0.69, with z along the axis of Vzz. These counts move charge from anions to cations, so they compare only between sites with like neighbours, and to about 0.03 electron. A positive imbalance makes Vzz more positive, but uneven p orbitals, which aren't counted, often outweigh it.", "The remaining notes are on the crystal's structure and ground state.", "The magnetic order is undecided, since the lowest states are too close to rank with confidence.", "The gap depends on the order: in r²SCAN+U and on the same k-points, another state, with opposed spins and no net moment, has a gap that is 0.11 eV wider.", "The electrons with a U may settle in several states, and this is the lowest that a search found in this cell."]}, "run_times": {"this_property": ["Our DFT code, r²SCAN+U single point with electric field gradients (19 atoms, 192 k-points, spin-polarised): 64 s on 16 vCPUs (AMD EPYC).", "Our DFT code, r²SCAN+U single point (19 atoms, 192 k-points, spin-polarised): 53 s on 16 vCPUs (AMD EPYC).", "Together these used 31 vCPU-minutes."]}}